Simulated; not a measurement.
{"formula": "Sc6MoO12", "space_group": "R-3", "property": "large polarons", "method": {"name": "r²SCAN, by Fröhlich's model and Feynman's solution of it, from the band masses, the Born charges and the vibrations at Γ", "program": "dft", "known_error": "In our tests on six simple semiconductors and halides, the electrons' coupling lay within 20% of the value that follows from measurements in five (listed by Devreese, arXiv:cond-mat/0004497) and was half of it in CuCl (whose measured phonon we took from memory), and holes, edges of d or f bands and compounds of Pb, Bi or Po weren't tested."}, "notes": ["Masses are in electron masses, at the polar phonons' energy from each band edge, and α is the Fröhlich coupling. The model leaves out short-range forces, which can trap a carrier whatever its α.", "Here k is in the reciprocal vectors of the cell that is given.", "The remaining notes are on the crystal's structure and ground state.", "The gap in r²SCAN is typically 20 to 30% too narrow, by our tests."], "values": {"electron_frohlich_coupling": 6.38, "electron_polaron_binding_meV": null, "electron_polaron_mass_m_e": null, "hole_frohlich_coupling": null, "hole_polaron_binding_meV": null, "hole_polaron_mass_m_e": null, "mean_longitudinal_polar_phonon_meV": 77}, "structure": {"cell": {"a": 9.228, "c": 8.729}, "sites": [["Sc", "18f", 0.0336, 0.2504, 0.6391], ["Mo", "3a", 0, 0, 0], ["O", "18f", 0.0251, 0.185, 0.8798], ["O", "18f", 0.0245, 0.217, 0.3946]], "relaxed_in": "r²SCAN", "starting_structure": "a calculated one from the Alexandria database"}, "ground_state": {"method": "r²SCAN", "program": "dft", "energy_above_hull_meV_per_atom": 9, "magnetic_order": "none"}, "notes_on_the_results": {"notes": ["ε∞ is 5.13 and ε₀ is 40.3, and 1/ε∞ − 1/ε₀, as a mean over directions, is 0.170. The longitudinal polar modes that screen most lie between 41 and 95 meV.", "Electrons, at a point near k = (0.05, 0.02, 1.02): the conductivity mass is 6.0, and α uses ⟨√m⟩² = 7.5. Summed over the polar modes, α is 6.38, and with a mean phonon of 76 meV the length √(ħ/2mω) is 2.6 Å. The polaron is bound by 551 meV, and its mass is 170. With the band's anisotropy, the coupling is taken to add to the polaron's mass as α = 7.83 would in a round band. By direction and band, the masses run from about 2.9 to 19 or more, so one mass stands for them only roughly. The polaron's binding and mass count as no value, since so strongly coupled a carrier may well trap itself and hop, which a large polaron's model doesn't describe.", "Holes, at Γ: the conductivity mass is 1.4, and α uses ⟨√m⟩² = 1.8. Summed over the polar modes, α is 3.13, and with a mean phonon of 76 meV the length √(ħ/2mω) is 5.2 Å. The polaron is bound by 250 meV, and its mass is 3.7. With the band's anisotropy, the coupling is taken to add to the polaron's mass as α = 4.05 would in a round band. By direction and band, the masses run from about 0.58 to 3.8 or more, so one mass stands for them only roughly. So heavy a carrier, with so short a length, may really be a small polaron, which this model doesn't describe. None of these numbers for the holes counts as a value, since in r²SCAN another valley, or a flat stretch of the band, lies within 0.05 eV of their edge, and the model leaves that out."]}, "run_times": {"this_property": ["r²SCAN DFPT Γ-point phonons, permittivity and Born charges with their ground state (19 atoms, 81 k-points, 200-point k-mesh for the field's response in a reduced basis): 5.8 min on 16 vCPUs (AMD EPYC).", "r²SCAN single point with band energies, 2 runs (19 atoms, 54 k-points): 8 s (bands at 77 k-points) and 27 s (bands at 392 k-points) on 16 vCPUs.", "r²SCAN single point with band energies, 6 runs (19 atoms, 54 k-points): from 14 s (bands at 14 k-points) to 18 s (bands at 30 k-points) on 4 vCPUs (Intel Xeon), summing to 97 s.", "Together these used 1.8 vCPU-hours."]}}